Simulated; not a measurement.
{"formula": "CaCoC", "space_group": "P2_1/c", "property": "band gap", "method": {"name": "HSE06, without phonons or spin–orbit coupling", "program": "dft", "known_error": "In our tests HSE06 closed several narrow gaps, of up to 0.3 eV, and an optical one of 0.75 eV. A zero can also be false where the real crystal has a lower symmetry."}, "notes": ["The remaining notes are on the crystal's structure and ground state.", "r²SCAN puts the magnetic metals Cr, Fe and Co too low in energy beside many of their compounds, so one that has been made can seem unstable, most of all where that element is among its competing phases."], "values": {"band_gap_eV": 0.0}, "structure": {"cell": {"a": 5.255, "b": 6.181, "c": 6.284, "beta": 122.71}, "sites": [["Ca", "4e", 0.1461, 0.047, 0.3316], ["Co", "4e", 0.4586, 0.6278, 0.6125], ["C", "4e", 0.4478, 0.664, 0.3125]], "relaxed_in": "r²SCAN", "starting_structure": "a calculated one from the Open Quantum Materials Database"}, "ground_state": {"method": "r²SCAN", "program": "dft", "energy_above_hull_meV_per_atom": 34, "band_gap_eV": 0.0, "magnetic_order": "none"}, "notes_on_the_results": {"notes": ["The valence and conduction bands overlap, by at least 0.22 eV."]}, "run_times": {"this_property": ["HSE06 single point with band energies (12 atoms, 90 k-points, bands at 14 k-points): 3.6 min on 16 vCPUs (AMD EPYC)."]}}